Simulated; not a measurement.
{"material": "amorphous SiO₂/largely crystalline HfO₂ with an oxide layer of 50% Ba and 50% Y", "family": "dipole layers between amorphous silica and largely crystalline hafnia", "design": {"dopant": "Y", "codopant": "Ba", "share": 50}, "added_cations_1e14_per_cm2": {"Ba": 3.63, "Y": 3.63}, "method": "Learned potentials made this structure. NEP89 quenched the two films, and PET-MAD relaxed them, and then, with every mass set to 25 u, melted the middle of the stack at 5000 K, held it at 3200 K for 4.5 ps, cooled it to 1400 K in 9 ps and then to 100 K, and relaxed it. r²SCAN at 500 eV (PAW, Γ point, dipole correction) then relaxed it for up to 12 steps, towards 0.12 eV/Å. Atoms tagged 0 stayed where the potentials put them, and those tagged 2 moved as one body. The undoped stacks' and crystalline oxides' values were calculated beforehand in the DFT code, with the same PAW files. A threshold shift is the vacuum step of a blank, which is the same stack with a layer of HfO₂, less this stack's.", "check_against_measurements": "This method missed its check: for six elements, differences between mean shifts were 0.32 V off, where 0.25 was allowed and predicting no change gives 0.44. That supports a large change's direction, and not its size. The other quantities are unchecked. No measured shift was compared for Ba. Measured with Y alone, in other stacks: −0.14 V for 0.1 nm of its oxide, and −0.22 V for 0.7 nm (Zheng et al., IEEE Transactions on Electron Devices, 2022).", "limits": "There is no silicon channel, gate metal or fixed charge, and the layer was put at the interface by hand. The potentials have no explicit long-range electrostatics. PET-MAD's energies favour large dipoles more than r²SCAN's do, so it probably exaggerates differences between layers. The slab's free faces can set its gap. The melt's height is fixed by an assumed volume for each oxide, which the added thickness mostly repeats.", "note": "This is one small glass. Its step scatters from glass to glass by 0.6 to 1.2 V, depending on the layer, so only the mean of many is a prediction. A state's shares are as the DFT code divides it among the atoms, and another division would give other shares.", "zero_of_the_shifts": "The blank only adds HfO₂ to HfO₂, which should shift nothing, yet its vacuum step lies 0.26 ± 0.05 V from that of the stack with no layer, for an unknown cause. So the zero of these shifts is unsure by about that much, and those from the blank were mostly more negative than the measured ones.", "threshold_shift_of_all_cells_V": {"mean": -1.091, "standard_error": 0.063, "cells": 128, "mean_from_the_stack_with_no_layer": -0.827}, "r2SCAN": {"vacuum_step_hafnia_less_silica_eV": 0.129, "slab_gap_eV": 3.717, "highest_filled_state_shares": {"O": 0.95, "Si": 0.0, "Hf": 0.05, "Ba": 0.0, "Y": 0.0}, "lowest_empty_state_shares": {"O": 0.59, "Si": 0.09, "Hf": 0.13, "Ba": 0.14, "Y": 0.04}, "threshold_shift_V": -1.737, "largest_force_left_eV_per_angstrom": 0.114, "dopants": {"Ba": {"effective_coordination_number": 6.14, "oxygen_bond_angstrom": 2.73, "share_of_its_oxygens_on_Si": 0.31, "share_of_its_oxygens_on_Hf": 0.69}, "Y": {"effective_coordination_number": 5.88, "oxygen_bond_angstrom": 2.281, "share_of_its_oxygens_on_Si": 0.38, "share_of_its_oxygens_on_Hf": 0.67}}, "Si_O_Si_bridges": 44, "oxygens_on_one_Si": 8, "O_O_bonds": 0}, "structure_from_the_learned_potentials": {"cell_angstrom": [10.5, 10.5, 29.0], "elements": "O O O Si O Si O Si O O O Si Si O Si O Si O O Si O O O Si Si O O O Si Si O Si O Si O Si O Si O Si O O Si O Si O O O O Si O O O O O O O O O O Si O Si O Si O O O O O Si O Hf Hf O Hf O O O O O O Hf O Hf Hf O Hf O Hf O O O O O Hf Hf Hf O O Hf O Hf O O O O Hf Hf O O O Hf O O O Hf O O Hf O O O Hf O O O O O O Hf O Hf O O O Hf O O Hf O O Hf O O Ba Ba O O O O O Ba O Y Y Ba O Y O Y O", "tags": "111010011010001111101001000000111001010101100100101101010011110010001110222112122122121111221112111212121121212122121122212221212111212212121221111111111111111111", "positions_angstrom": [[2.66, 5.914, 9.811], [3.72, 9.276, 11.698], [4.842, 0.023, 9.67], [3.048, 6.274, 8.303], [5.606, 5.542, 9.577], [3.704, 4.766, 5.838], [3.866, 1.414, 7.348], [2.165, 10.449, 14.461], [0.819, 8.766, 11.797], [5.513, 8.206, 5.223], [4.292, 2.784, 13.45], [8.765, 9.824, 6.156], [5.03, 0.634, 8.165], [2.208, 0.648, 5.399], [2.147, 9.706, 11.536], [6.254, 9.062, 11.794], [5.604, 7.004, 8.814], [8.74, 8.184, 11.106], [8.33, 1.588, 9.744], [8.962, 6.721, 6.347], [6.071, 3.748, 11.598], [8.94, 5.704, 7.627], [10.147, 10.12, 5.311], [1.915, 5.119, 10.996], [7.987, 1.631, 8.142], [7.657, 6.452, 5.376], [0.04, 3.918, 8.784], [5.44, 9.821, 7.274], [5.764, 9.775, 5.666], [8.961, 4.293, 8.423], [2.019, 0.328, 12.741], [7.162, 7.879, 11.107], [1.265, 1.672, 8.564], [3.611, 1.467, 5.748], [2.461, 5.691, 5.235], [6.702, 4.934, 10.636], [8.666, 0.412, 7.346], [9.517, 0.898, 10.567], [1.766, 6.825, 7.482], [1.068, 0.075, 8.82], [6.324, 6.992, 7.42], [8.013, 4.478, 9.775], [5.084, 10.103, 11.239], [6.371, 1.542, 8.215], [6.106, 6.777, 5.815], [9.271, 0.122, 11.942], [8.414, 3.063, 7.493], [5.112, 5.533, 5.412], [2.122, 10.192, 9.991], [1.471, 6.856, 5.873], [6.564, 7.986, 9.625], [10.147, 10.31, 9.542], [4.819, 0.511, 5.071], [0.44, 5.523, 11.321], [8.879, 8.308, 6.752], [5.43, 1.036, 11.918], [3.632, 4.993, 7.458], [3.628, 3.132, 5.425], [2.751, 4.944, 12.385], [0.101, 2.084, 10.88], [9.688, 9.036, 12.129], [6.941, 6.295, 11.622], [1.202, 9.896, 5.818], [1.726, 8.403, 5.338], [5.708, 2.451, 12.68], [1.096, 9.805, 7.422], [4.09, 7.516, 8.501], [7.354, 10.024, 5.339], [1.088, 9.365, 14.898], [2.079, 3.49, 10.463], [0.87, 2.833, 9.619], [10.402, 6.494, 5.605], [4.098, 9.526, 23.495], [9.355, 9.521, 23.507], [5.245, 0.773, 23.929], [3.092, 9.329, 19.826], [1.271, 2.352, 18.086], [0.319, 2.521, 22.11], [1.828, 1.501, 14.898], [5.57, 6.025, 22.11], [5.241, 4.276, 23.924], [4.116, 7.606, 19.699], [4.094, 6.023, 23.494], [8.101, 2.521, 21.924], [6.022, 0.841, 18.366], [1.436, 0.773, 22.392], [7.025, 4.509, 20.229], [7.141, 2.57, 15.815], [6.019, 0.958, 16.242], [7.936, 6.285, 19.817], [0.322, 9.523, 22.112], [8.096, 6.025, 21.923], [1.981, 0.761, 20.128], [9.653, 5.827, 18.688], [4.089, 4.194, 19.981], [1.431, 7.772, 22.388], [2.5, 5.45, 16.585], [2.725, 2.659, 19.642], [6.841, 7.872, 20.213], [2.805, 0.778, 23.868], [0.54, 0.412, 18.232], [10.498, 7.768, 23.922], [3.055, 5.928, 19.774], [5.24, 7.774, 23.925], [1.761, 9.274, 18.309], [6.862, 0.632, 20.235], [8.059, 0.774, 23.885], [8.993, 5.516, 16.82], [4.095, 2.523, 23.497], [4.465, 10.106, 18.677], [2.844, 6.02, 21.905], [9.682, 0.516, 19.629], [1.432, 4.271, 22.39], [2.85, 9.534, 21.907], [4.283, 2.239, 18.212], [5.576, 9.526, 22.115], [0.341, 7.656, 18.816], [7.19, 5.895, 17.865], [2.801, 4.274, 23.863], [9.353, 2.519, 23.507], [0.316, 6.02, 22.107], [9.363, 7.867, 20.142], [8.056, 7.774, 23.88], [6.686, 4.274, 22.406], [10.498, 4.27, 23.924], [2.596, 3.594, 15.921], [2.848, 2.521, 21.906], [9.832, 9.099, 17.822], [2.802, 7.775, 23.857], [10.121, 1.004, 16.463], [8.225, 9.576, 19.746], [7.207, 9.726, 18.022], [9.35, 6.019, 23.506], [2.992, 6.531, 15.102], [8.055, 4.272, 23.88], [8.105, 9.531, 21.924], [0.523, 2.917, 15.869], [0.002, 0.77, 23.927], [1.636, 7.742, 20.358], [6.69, 0.774, 22.409], [9.172, 7.122, 15.823], [5.575, 2.523, 22.116], [6.685, 7.774, 22.407], [1.542, 4.217, 20.244], [7.171, 2.545, 17.978], [0.487, 6.302, 13.732], [5.346, 7.982, 17.403], [0.467, 4.992, 16.343], [5.658, 3.781, 15.966], [0.429, 3.498, 13.983], [3.67, 10.315, 14.951], [6.896, 2.411, 13.76], [4.784, 5.488, 13.731], [8.894, 3.598, 16.058], [4.013, 1.905, 15.795], [2.012, 2.762, 12.864], [9.257, 3.02, 19.712], [1.734, 6.321, 18.255], [5.658, 4.162, 18.401], [4.104, 5.621, 17.809], [9.567, 9.325, 15.641], [9.306, 8.596, 13.588]]}, "structure_after_r2SCAN": {"cell_angstrom": [10.5, 10.5, 29.0], "elements": "O O O Si O Si O Si O O O Si Si O Si O Si O O Si O O O Si Si O O O Si Si O Si O Si O Si O Si O Si O O Si O Si O O O O Si O O O O O O O O O O Si O Si O Si O O O O O Si O Hf Hf O Hf O O O O O O Hf O Hf Hf O Hf O Hf O O O O O Hf Hf Hf O O Hf O Hf O O O O Hf Hf O O O Hf O O O Hf O O Hf O O O Hf O O O O O O Hf O Hf O O O Hf O O Hf O O Hf O O Ba Ba O O O O O Ba O Y Y Ba O Y O Y O", "tags": "111010011010001111101001000000111001010101100100101101010011110010001110222112122122121111221112111212121121212122121122212221212111212212121221111111111111111111", "positions_angstrom": [[2.696, 5.934, 9.796], [3.729, 9.398, 11.75], [4.833, 0.048, 9.673], [3.048, 6.274, 8.303], [5.635, 5.6, 9.571], [3.704, 4.766, 5.838], [3.866, 1.414, 7.348], [2.281, 10.754, 14.466], [0.816, 8.97, 11.925], [5.513, 8.206, 5.223], [4.489, 2.896, 13.401], [8.765, 9.824, 6.156], [5.03, 0.634, 8.165], [2.208, 0.648, 5.399], [2.165, 9.874, 11.596], [6.252, 9.088, 11.78], [5.617, 7.055, 8.819], [8.766, 8.27, 11.186], [8.316, 1.596, 9.737], [8.962, 6.721, 6.347], [6.116, 3.807, 11.514], [8.94, 5.704, 7.627], [10.147, 10.12, 5.311], [1.9, 5.201, 10.969], [7.987, 1.631, 8.142], [7.657, 6.452, 5.376], [0.04, 3.918, 8.784], [5.44, 9.821, 7.274], [5.764, 9.775, 5.666], [8.961, 4.293, 8.423], [2.136, 0.574, 12.727], [7.197, 7.94, 11.096], [1.288, 1.686, 8.586], [3.611, 1.467, 5.748], [2.461, 5.691, 5.235], [6.744, 4.995, 10.607], [8.666, 0.412, 7.346], [9.509, 0.935, 10.574], [1.766, 6.825, 7.482], [1.067, 0.087, 8.834], [6.324, 6.992, 7.42], [8.043, 4.509, 9.764], [5.107, 10.174, 11.256], [6.371, 1.542, 8.215], [6.106, 6.777, 5.815], [9.219, 0.215, 11.973], [8.414, 3.063, 7.493], [5.112, 5.533, 5.412], [2.12, 10.208, 10.006], [1.471, 6.856, 5.873], [6.616, 8.034, 9.599], [10.144, 10.335, 9.559], [4.819, 0.511, 5.071], [0.449, 5.698, 11.241], [8.879, 8.308, 6.752], [5.562, 1.098, 11.88], [3.632, 4.993, 7.458], [3.628, 3.132, 5.425], [2.781, 5.121, 12.33], [0.08, 2.116, 10.861], [9.664, 9.158, 12.233], [6.994, 6.351, 11.589], [1.202, 9.896, 5.818], [1.726, 8.403, 5.338], [5.869, 2.53, 12.617], [1.096, 9.805, 7.422], [4.09, 7.516, 8.501], [7.354, 10.024, 5.339], [1.109, 9.759, 14.833], [2.057, 3.558, 10.486], [0.876, 2.854, 9.639], [10.402, 6.494, 5.605], [4.244, 10.091, 23.209], [9.5, 10.086, 23.221], [5.39, 1.338, 23.643], [3.188, 9.86, 19.544], [1.541, 2.881, 17.754], [0.464, 3.086, 21.824], [1.98, 1.811, 14.902], [5.716, 6.59, 21.824], [5.386, 4.841, 23.638], [4.242, 8.183, 19.322], [4.24, 6.587, 23.208], [8.246, 3.086, 21.638], [6.171, 1.332, 18.163], [1.581, 1.338, 22.106], [7.141, 5.063, 19.942], [7.328, 2.989, 15.632], [6.137, 1.414, 16.039], [8.043, 6.845, 19.551], [0.467, 10.088, 21.826], [8.242, 6.59, 21.637], [2.108, 1.317, 19.843], [9.814, 6.152, 18.591], [4.241, 4.791, 19.698], [1.576, 8.337, 22.102], [2.684, 5.866, 16.311], [2.909, 3.245, 19.411], [6.996, 8.448, 19.97], [2.95, 1.343, 23.581], [0.684, 0.993, 18.128], [10.643, 8.332, 23.636], [3.182, 6.513, 19.475], [5.386, 8.338, 23.639], [1.86, 9.822, 18.006], [7.015, 1.17, 19.971], [8.204, 1.338, 23.599], [9.25, 5.99, 16.735], [4.241, 3.087, 23.21], [4.516, 10.701, 18.365], [2.989, 6.584, 21.619], [9.841, 1.128, 19.536], [1.578, 4.836, 22.103], [2.995, 10.099, 21.621], [4.474, 2.808, 18.001], [5.721, 10.091, 21.829], [0.444, 8.175, 18.404], [7.401, 6.446, 17.546], [2.947, 4.839, 23.577], [9.498, 3.084, 23.22], [0.461, 6.585, 21.82], [9.507, 8.354, 19.783], [8.201, 8.339, 23.594], [6.832, 4.839, 22.12], [10.643, 4.835, 23.638], [2.837, 4.098, 15.36], [2.994, 3.086, 21.62], [9.9, 9.844, 17.786], [2.947, 8.34, 23.571], [10.148, 1.546, 16.332], [8.415, 10.11, 19.47], [7.312, 10.209, 17.754], [9.496, 6.584, 23.22], [3.11, 7.003, 14.859], [8.2, 4.837, 23.594], [8.25, 10.096, 21.638], [0.605, 3.322, 15.702], [0.148, 1.335, 23.641], [1.748, 8.267, 20.028], [6.836, 1.339, 22.123], [9.916, 7.764, 16.3], [5.72, 3.088, 21.83], [6.831, 8.339, 22.121], [1.698, 4.77, 19.939], [7.325, 3.032, 17.739], [0.654, 6.549, 13.619], [5.208, 8.667, 16.896], [0.669, 5.344, 16.157], [5.862, 4.221, 15.695], [0.488, 3.732, 13.797], [3.765, 10.563, 15.005], [7.133, 2.564, 13.596], [4.89, 5.629, 13.648], [9.033, 4.123, 15.858], [4.114, 2.293, 15.758], [2.231, 3.008, 12.932], [9.37, 3.584, 19.485], [1.898, 6.862, 17.912], [5.832, 4.712, 18.126], [4.279, 6.138, 17.483], [9.635, 9.867, 15.619], [9.273, 8.713, 13.699]]}, "run_times": ["melt and quench of 2 cells with the learned potential PET-MAD, 64 runs (162 atoms): 2,029 to 4,530 s each on 4 vCPUs (AMD EPYC, Intel Xeon).", "r²SCAN relaxation, 128 runs (162 atoms): 105 to 1,453 s each on 16 vCPUs (AMD EPYC, Intel Xeon).", "HSE06 single point, 4 runs (162 atoms): 361 to 460 s each on 16 vCPUs (AMD EPYC)."]}